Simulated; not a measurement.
{"formula": "NiRh2B2", "space_group": "C2/c", "property": "relaxed structure and formation energy", "method": {"name": "r²SCAN", "program": "dft", "known_error": "On alloys and other crystals with few anions or none in our tests, it missed measured formation enthalpies by 0.05 eV per atom and volumes by 1.5% on average. Its competing phases and elements may have used any of our builds. Put on one zero, their energies agreed within 0.13 meV per atom in nine of ten, but about one magnetic run in fifty ended in another state."}, "notes": ["A learned potential took the relaxation's first steps, and DFT finished it. No distortion of lower symmetry was looked for, except any that an order of spins or orbitals brings, so the crystal may be unstable against one.", "The hull is built from a list of measured and predicted phases of these elements, in the same method. Most of those were relaxed by a learned potential and then loosely by DFT, which in a few left the potential's cell as it was.", "In our tests the cohesive energies of 22 transition metals missed by 0.4 eV per atom on average, and a compound carries its elements' errors in proportion.", "The states at the Fermi level are averaged over about 0.1 eV.", "The formation energy is relative to ferromagnetic fcc Ni, fcc Rh and α-rhombohedral B.", "Our list of phases has no other structure of this formula, so none was compared."], "structure": {"cell": {"a": 7.879, "b": 4.836, "c": 5.42, "beta": 104.75}, "sites": [["Ni", "4e", 0, 0.073, 0.25], ["Rh", "8f", 0.157, 0.3879, 0.6519], ["B", "8f", 0.1383, 0.1995, 0.0033]], "relaxed_in": "r²SCAN", "before_relaxation": {"source": "a calculated one from the Alexandria database", "space_group": "C2/c", "cell": {"a": 7.96, "b": 4.828, "c": 5.503, "beta": 104.37}, "sites": [["Ni", "4e", 0, 0.0773, 0.25], ["Rh", "8f", 0.1565, 0.3902, 0.6534], ["B", "8f", 0.1408, 0.1926, 0.0022]]}}, "values": {"formation_energy_eV_per_atom": -0.313, "energy_above_hull_meV_per_atom": 58, "cohesive_energy_eV_per_atom": 5.9, "band_gap_eV": 0.0, "states_at_fermi_level_per_eV_per_atom": 0.54, "unenhanced_sommerfeld_coefficient_mJ_per_K2_per_mol_of_atoms": 1.26, "density_g_per_cm3": 9.52, "volume_Å3_per_atom": 9.99, "magnetic_order": "none", "dimensions_of_bonding": 3, "is_polar": false, "nearest_neighbours_Å": {"B–B": 1.84, "Ni–B": 2.01, "Rh–B": 2.14}, "neighbours": {"Ni": "4 B (2 at 2.01 and 2 at 2.02 Å) and 6 Rh (2 at 2.62, 2 at 2.67 and 2 at 2.69 Å)", "Rh": "5 B (3 at 2.14 to 2.18 and 2 at 2.44 to 2.50 Å), 3 Ni (1 at 2.62, 1 at 2.67 and 1 at 2.69 Å) and 7 Rh at 2.81 to 2.93 Å [1 more B at 2.95 Å]", "B": "1 B at 1.84 Å, 2 Ni at 2.01 and 2.02 Å and 5 Rh (3 at 2.14 to 2.18 and 2 at 2.44 to 2.50 Å)"}, "shortest_distances_of_other_pairs_Å": {"Ni–Ni": 2.8}, "lowest_mixture_of_other_formulas": [{"formula": "Rh5B4", "space_group": "P6_3/mmc", "share_of_atoms": 0.72, "formation_energy_eV_per_atom": -0.413, "structure_is_from": "the Materials Project"}, {"formula": "Ni3B", "space_group": "Pnma", "share_of_atoms": 0.16, "formation_energy_eV_per_atom": -0.241, "structure_is_from": "the Materials Project"}, {"formula": "Ni2B", "space_group": "I4/mcm", "share_of_atoms": 0.12, "formation_energy_eV_per_atom": -0.288, "structure_is_from": "the Materials Project"}], "energy_above_that_mixture_meV_per_atom": 58}, "notes_on_the_results": {"notes": ["No lower state came from starting with parallel or opposed spins."]}, "run_times": {"relaxation_and_ground_state": ["The learned potential PET-OMat, first guess at the structure, which DFT may not use (10 atoms): 9 s on 4 vCPUs (AMD EPYC).", "r²SCAN single point, 3 runs (10 atoms): from 10 s (100 k-points, spin-polarised) to 14 s (360 k-points, light settings) on 4 vCPUs, summing to 35 s.", "r²SCAN single point, 9 runs: from 9 s to 17 s (both of those: 10 atoms, 384 k-points, spin-polarised, light settings) on 16 vCPUs (AMD EPYC), summing to 1.8 min.", "r²SCAN relaxation (10 atoms, 384 k-points, 8 steps): 15 s on 16 vCPUs (AMD EPYC).", "r²SCAN single point with band energies (10 atoms, 486 k-points, bands at 602 k-points): 12 s on 16 vCPUs (AMD EPYC).", "Together these used 39 vCPU-minutes."]}}